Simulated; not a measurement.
{"formula": "CdIn4P4S", "space_group": "R3m", "property": "surface energy and band edges", "of": {"face": "(1 0 -1 4)", "terminations": ["half a plane of InS, with InP at 0.68 Å and InP at 1.37 Å beneath it as cut", "half a plane of InS, with InP at 0.70 Å and CdP at 1.41 Å beneath it as cut"]}, "method": {"name": "r²SCAN+rVV10 on a slab", "program": "dft"}, "notes": ["The cut leaves half of one plane on each side, and a face that ends in a whole plane can have very different values.", "The cut breaks 8.2 In–P (2.53 to 2.57 Å), 2.0 Cd–S (2.59 Å) and 0.7 In–S (2.50 Å) bonds per nm², for the two new faces together.", "The slab's two sides differ, so its energy and stress are their means, and any pair of numbers is in the order of the terminations.", "The slab is bare and stoichiometric. A learned potential (PET-OMat) chose its cut."], "caution": "Some of these results are doubtful; see the notes after them.", "values": {"mean_surface_energy_J_per_m2": null, "ionisation_energy_eV": null, "electron_affinity_eV": null}, "structure": {"cell": {"a": 4.156, "c": 50.997}, "sites": [["Cd", "3a", 0, 0, 0], ["In", "3a", 0, 0, 0.1988], ["In", "3a", 0, 0, 0.3988], ["In", "3a", 0, 0, 0.5985], ["In", "3a", 0, 0, 0.7988], ["P", "3a", 0, 0, 0.0491], ["P", "3a", 0, 0, 0.2492], ["P", "3a", 0, 0, 0.4491], ["P", "3a", 0, 0, 0.8491], ["S", "3a", 0, 0, 0.6475]], "relaxed_in": "r²SCAN+rVV10", "starting_structure": "a calculated one, made by putting other elements into a structure from the Materials Project or the Crystallography Open Database and relaxing it with the learned potential PET-OMat", "slab": {"atoms": 100, "thickness_A": 17.3, "surface_cell": {"a": 8.31, "b": 17.66, "gamma": 90.0}}}, "ground_state": {"method": "r²SCAN+rVV10", "program": "dft", "energy_above_hull_meV_per_atom": 8, "magnetic_order": "none"}, "notes_on_the_results": {"notes": ["As cut, the slab has an electric field inside, from a polar cut or from charge that passes between its sides, and it wasn't relaxed. Another termination of this face needn't have one. Such a field tilts a slab's levels, and makes its energy depend on its thickness. So its figures are unreliable, and none is given as a value.", "The remaining notes are on the crystal's structure and ground state.", "At its size, the gap in r²SCAN+rVV10 is typically 20 to 40% too narrow, by our tests, and can be under half the real one."], "on_the_method": {"known_error": "None applies, since it gives no value."}}, "run_times": {"this_property": ["The learned potential PET-OMat, first guess at the structure, which DFT may not use (10 atoms): 10 s on 4 vCPUs (AMD EPYC).", "The learned potential PET-OMat, screening and relaxations of candidate slabs, 4 runs (at most 128 atoms): from 50 s (1 face) to 4.3 min (14 faces) on 16 vCPUs (AMD EPYC), summing to 8.6 min.", "r²SCAN+rVV10 relaxation in a fixed cell, 4 runs (cell with vacuum): from 46 s (50 atoms, 6 k-points, 5 steps) to 2.4 min (80 atoms, 8 k-points, 6 steps) on 16 vCPUs (AMD EPYC), summing to 6.1 min.", "r²SCAN+rVV10 single point, 22 runs: from 8 s (10 atoms, 119 k-points) to 9.0 min (100 atoms, 28 k-points, cell with vacuum) on 16 vCPUs (AMD EPYC), summing to 54 min.", "r²SCAN+rVV10 single point (10 atoms, 136 k-points): 27 s on 4 vCPUs (AMD EPYC).", "r²SCAN+rVV10 single point with band energies, 2 runs (80 atoms, cell with vacuum): 3.0 min (7 k-points, bands at 15 k-points) and 3.1 min (8 k-points, bands at 17 k-points) on 16 vCPUs (AMD EPYC).", "r²SCAN+rVV10 single point with band energies (10 atoms, 100 k-points, bands at 1 k-point): 13 s on 4 vCPUs (AMD EPYC).", "HSE06 single point (10 atoms, 100 k-points): 22 s on 16 vCPUs (AMD EPYC).", "HSE06 single point, 2 runs (50 atoms, cell with vacuum): 17 min (3 k-points) and 30 min (4 k-points) on 16 vCPUs (AMD EPYC).", "Together these used 33 vCPU-hours.", "These runs were for 7 cuts of its faces together."]}}